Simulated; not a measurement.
{"formula": "NbAuGa2", "space_group": "P4/mmm", "property": "plasma frequency and Fermi velocity", "method": {"name": "r²SCAN", "program": "The DFT code and BoltzTraP2 26.3.1", "known_error": "In our tests on 28 metals, its plasma frequencies missed the measured ones by 13% in the median and were mostly too high, most of all in the magnets Fe and FeSn, at 1.7 and 2.6 times the measured."}, "notes": ["BoltzTraP2 interpolated the bands from 702 irreducible k-points. The sums over the Fermi surface are at 300 K, without spin–orbit coupling. The plasma frequency is Drude's, unscreened. All electrons are taken to have one mean free path λ, which isn't calculated. Correlations that make electrons heavier are left out."], "values": {"plasma_frequency_eV": 4.87, "rms_fermi_velocity_1e5_m_per_s": 7.68, "resistivity_times_mean_free_path_1e-16_ohm_m2": 17.3, "lowest_plasma_frequency_eV": 4.7, "highest_plasma_frequency_eV": 5.19, "resistivity_times_mean_free_path_along_best_axis_1e-16_ohm_m2": 14.8, "resistivity_times_mean_free_path_along_worst_axis_1e-16_ohm_m2": 19.0}, "structure": {"cell": {"a": 4.15, "c": 3.769}, "sites": [["Nb", "1a", 0, 0, 0], ["Au", "1c", 0.5, 0.5, 0], ["Ga", "2e", 0, 0.5, 0.5]], "relaxed_in": "r²SCAN", "starting_structure": "a calculated one from the Alexandria database"}, "ground_state": {"method": "r²SCAN", "program": "dft", "energy_above_hull_meV_per_atom": 20, "magnetic_order": "none"}, "notes_on_the_results": {"notes": ["The plasma frequency is 4.70 eV in the ab plane and 5.19 along c, with a root mean square of 4.87. On their own k-mesh, these sums have 0.25 states per eV and atom at the Fermi level.", "The resistivity times λ is 19.0 × 10⁻¹⁶ Ω m² in the ab plane and 14.8 along c, with a harmonic mean of 17.3."]}, "run_times": {"this_property": ["r²SCAN single point with band energies, 5 runs (4 atoms, 686 k-points): from 9 s (bands at 120 k-points) to 15 s (bands at 702 k-points) on 4 vCPUs (AMD EPYC), summing to 64 s.", "BoltzTraP2, band interpolation and Boltzmann transport, 3 runs (4 atoms, 3 bands): from 13 s (273 irreducible k-points) to 14 s (702 irreducible k-points) on 4 vCPUs (AMD EPYC), summing to 41 s.", "Together these used 7.0 vCPU-minutes."]}}